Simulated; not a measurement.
{"material": "amorphous As₁₆S₈₄", "nominal_atomic_percent": {"As": 16.0, "S": 84.0}, "how_its_cells_were_made": "A learned potential (a NEP) cooled 6 melts of about 100 atoms (starting temperature 1200 K) at 0.7 K/ps, under 0.3 GPa, and another, PET-MAD, annealed them. VASP, in r²SCAN+rVV10 without spin, then relaxed each glass's atoms and volume at 0 K. The melts were cooled under a load, which was chosen to bring six trial glasses near their measured densities. So fast a quench leaves more disorder than a real glass has, and the composition may really crystallise or unmix.", "cell": "Number 4 of 6. One cell's values scatter about the glass's.", "atoms_in_the_cell": {"As": 16, "S": 84}, "structure": {"method": "A learned potential's quench, last relaxed in r²SCAN+rVV10 by our DFT code.", "cubic_cell_side_angstrom": 13.965, "positions_angstrom": {"As": [[4.25, 0.97, 5.75], [1.75, 13.87, 3.62], [5.23, 10.81, 3.37], [8.28, 3.37, 2.15], [13.69, 4.18, 5.13], [13.36, 4.44, 9.87], [10.27, 5.79, 4.68], [7.41, 5.53, 11.43], [9.21, 1.93, 13.19], [2.19, 10.4, 5.32], [3.41, 13.88, 11.03], [10.34, 10.38, 1.79], [11.59, 13.93, 13.42], [4.82, 4.44, 4.52], [5.67, 0.52, 13.12], [0.08, 6.24, 12.72]], "S": [[3.97, 0.3, 3.58], [1.89, 0.7, 8.11], [2.65, 10.35, 11.93], [6.25, 3.54, 11.56], [6.52, 5.25, 8.27], [6.04, 3.07, 1.86], [7.36, 10.76, 4.23], [2.33, 9.48, 7.44], [0.05, 11.5, 8.8], [2.14, 8.49, 4.01], [4.63, 6.6, 5.32], [8.86, 2.18, 9.18], [11.7, 10.86, 0.01], [11.26, 8.29, 6.75], [3.45, 7.36, 13.18], [9.47, 8.88, 5.97], [8.16, 8.33, 11.01], [12.05, 2.23, 2.81], [13.21, 10.37, 3.42], [3.39, 9.38, 13.61], [6.21, 8.71, 11.43], [5.46, 4.97, 2.41], [8.18, 7.45, 0.4], [0.58, 4.22, 11.8], [13.14, 7.0, 3.71], [0.55, 7.63, 11.01], [11.53, 11.53, 3.38], [6.02, 10.74, 11.18], [9.55, 13.82, 12.34], [4.44, 10.63, 5.48], [10.46, 12.77, 9.16], [10.72, 5.3, 0.06], [6.81, 11.42, 13.0], [1.47, 6.3, 8.19], [6.69, 13.94, 7.73], [10.19, 6.93, 1.07], [13.65, 5.09, 3.06], [0.63, 7.54, 5.04], [3.04, 1.61, 9.54], [0.66, 10.68, 12.24], [0.69, 12.68, 12.96], [8.6, 2.88, 4.36], [13.18, 12.66, 7.32], [8.2, 8.07, 8.84], [1.67, 2.95, 4.88], [11.11, 9.32, 12.63], [6.08, 7.61, 4.28], [11.97, 2.0, 7.96], [11.16, 12.22, 7.27], [2.81, 4.0, 3.53], [5.29, 12.33, 0.03], [3.52, 1.21, 12.91], [0.38, 9.61, 8.05], [8.24, 12.43, 3.43], [7.07, 1.95, 8.27], [12.81, 2.22, 9.83], [2.23, 6.99, 9.99], [1.91, 6.41, 0.16], [11.45, 10.0, 10.78], [13.08, 0.57, 2.22], [7.33, 5.74, 13.78], [10.85, 6.27, 6.87], [4.71, 4.58, 8.81], [10.25, 3.11, 7.91], [9.54, 4.69, 11.06], [5.23, 8.62, 2.69], [6.32, 13.95, 5.74], [9.62, 7.91, 4.15], [8.74, 1.3, 1.42], [6.45, 7.4, 8.21], [0.41, 11.12, 1.84], [5.7, 13.89, 10.94], [2.19, 11.83, 2.55], [1.17, 4.28, 8.43], [12.26, 2.41, 4.84], [13.28, 13.7, 11.85], [4.58, 4.52, 10.93], [10.85, 5.92, 11.99], [3.1, 13.4, 6.99], [1.07, 1.04, 1.78], [8.78, 12.01, 1.49], [11.45, 2.25, 13.28], [8.29, 4.74, 5.19], [9.75, 11.05, 9.99]]}}, "density": {"method": "The volume that VASP's r²SCAN+rVV10 gave after the learned potential's quench.", "known_error": "It was about 4% under the measured density in 32 chalcogenide glasses and films.", "g_per_cm3": 2.37}, "thermal_conductivity": {"method": "Calculated by the harmonic theory of Allen and Feldman, in r²SCAN+rVV10 without spin, by our plane-wave PAW DFT code. That relaxed the cell's atoms again at its volume, to 0.003 eV/Å, and found its force constants by perturbation theory, at 300 eV and Γ. They were interpolated to 4×4×4 wavevectors, with the long-ranged forces of the Born charges. A mode's diffusivity sums its couplings to the others by the heat flux, and we gave that sum's delta function a Gaussian's standard deviation of 0.61 meV, which is four spacings of the lower half of the modes. The modes have Bose–Einstein statistics, and the structure is frozen at every temperature. Anharmonicity, the long free paths of sound waves, any electrons' heat and a film's interfaces are left out.", "known_error": "It usually reads low, and it failed its check on changes. For about 35 chalcogenide glasses and films at room temperature, it gave a median of about 0.75 of the measured value, and 0.6 to 1.15 for eight in ten. Most bulk selenides read about 0.7, as did Ge₂Sb₂Te₅, the best-measured film, while one laboratory's films and two Te-rich glasses mostly read high. It followed the changes among bulk Ge–Ga–Se glasses, but among like tellurides it did worse than assuming none. Other temperatures are unchecked, and many such glasses soften or crystallise below 600 K.", "cautions": ["Some of these results are doubtful; see the notes after them."], "at_300_k_w_per_m_k": 0.153, "along_x_y_and_z_at_300_k_w_per_m_k": [0.163, 0.172, 0.123], "by_temperature_w_per_m_k": {"100 K": 0.136, "150 K": 0.145, "200 K": 0.149, "250 K": 0.152, "300 K": 0.153, "400 K": 0.154, "500 K": 0.155, "600 K": 0.155}, "notes_on_the_results": {"cautions": ["In this cell, some interpolated modes away from Γ are imaginary, and are left out."]}}, "dielectric_response": {"method": "Perturbation theory in r²SCAN+rVV10 by our DFT code, on one shifted k-point, with the ions' part from the harmonic modes at Γ. One soft mode can dominate that part in a cell.", "known_error": "These weren't checked against measurements, and defect levels in a quenched cell's gap can inflate them. In 99 chalcogenide cells the electronic constant was a median 6% above that of a method in VASP, and the static one 9%.", "electronic_dielectric_constant": 4.95, "static_dielectric_constant": 5.81, "mean_born_charges_e": {"As": 1.68, "S": -0.32}}, "run_times": ["r²SCAN+rVV10 relaxation, perturbation theory with a field and Allen–Feldman sums in our DFT code (100 atoms): 465 s on 16 vCPUs (AMD EPYC)."]}